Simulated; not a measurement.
{"formula": "KCe2CuS4", "space_group": "Cmcm", "property": "altermagnetism and spin splitting", "method": {"name": "r²SCAN", "program": "dft", "known_error": "Its classing of a given order agreed with a second analysis for all 137 antiferromagnets in our tests, so it is as sure as the calculated order and structure."}, "notes": ["These values belong to the calculated collinear order, which may well not be the real one, and another order would have others.", "In the calculated order, spins are opposed in all of the Ce–Ce pairs at 4.11 Å and in none at 4.14 Å. The real crystal's pattern can be another.", "The remaining notes are on the crystal's structure and ground state.", "r²SCAN leaves the 4f electron of trivalent Ce at the Fermi level, which can make an insulator a metal. A partly filled 4f shell has several states in r²SCAN, and a calculation can end in one that is up to 0.1 eV per atom above the lowest.", "Beside the open 4f shell of trivalent Ce, Eu or Yb, the gap in r²SCAN usually opens at the 4f levels, and was 4 to 8 times too narrow in our tests on five oxides.", "r²SCAN can choose the wrong magnetic order, or give one to a crystal that really has none."], "caution": "Some of these results are doubtful; see the notes after them.", "structure": {"cell": {"a": 4.109, "b": 14.002, "c": 14.037}, "sites": [["K", "4c", 0, 0.1056, 0.25], ["Ce", "8f", 0, 0.3654, 0.0612], ["Cu", "4c", 0, 0.8357, 0.25], ["S", "4a", 0, 0, 0], ["S", "4c", 0, 0.4263, 0.25], ["S", "8f", 0, 0.2622, 0.6158]], "relaxed_in": "r²SCAN", "starting_structure": "a calculated one, made by putting other elements into a structure from the Materials Project or the Crystallography Open Database and relaxing it with the learned potential PET-OMat"}, "values": {"is_altermagnet": false, "largest_spin_moment_within_a_sphere_μB": 1.0, "best_other_order_less_best_altermagnet_meV_per_magnetic_atom": -0.4}, "ground_state": {"method": "r²SCAN", "program": "dft", "energy_above_hull_meV_per_atom": 0, "magnetic_order": "antiferromagnetic", "kind_of_order_is_decided_in_this_method": false}, "notes_on_the_results": {"notes": ["It isn't an altermagnet, since a translation takes one spin's atoms to the other's, which makes the two spins' bands the same at every k-point. Of the orders that were searched, the best altermagnet lies within 1 meV per Ce of it, which is too close to rank. That compares the best order of each sort on the structure and k-points of the search's rougher runs, and so leaves out what each gains by relaxing.", "The remaining notes are on the crystal's structure and ground state.", "The magnetic order is undecided, since the lowest states are too close to rank with confidence.", "The gap depends on the order: in r²SCAN and on the same k-points, another state, with a net moment of 2.0 μB per formula unit, has a gap that is 0.12 eV narrower."]}}